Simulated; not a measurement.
{"formula": "C13H17ClN4O3", "space_group": "P-1", "property": "band gap", "method": {"name": "HSE06, without phonons or spin–orbit coupling, but for the values that name the coupling", "program": "dft", "known_error": ""}, "notes": ["HSE06's band edges were sought on its k-mesh, at points where the ground state's bands lie at or near their edges, and where its own levels pointed to a narrower gap. So a place that symmetry doesn't fix is usually taken from those bands, and is only rough.", "Coordinates of k are in the reciprocal axes of the conventional cell."], "values": {"band_gap_eV": 3.23, "gap_type": "indirect, but nearly direct", "valence_top_at": "Γ", "conduction_bottom_at": "near k = (0.28, 0.18, 0.26)", "least_direct_gap_eV": 3.25, "least_direct_gap_at": "zone-boundary point k = (0, 0, 0.5)", "band_gap_with_spin_orbit_eV": 3.23}, "structure": {"cell": {"a": 6.994, "b": 9.888, "c": 9.857, "alpha": 84, "beta": 80.09, "gamma": 89.2}, "sites": [["C", "2i", 0.1434, 0.1016, 0.2544], ["C", "2i", 0.189, 0.7828, 0.3481], ["C", "2i", 0.2174, 0.6581, 0.4218], ["C", "2i", 0.2221, 0.8953, 0.4133], ["C", "2i", 0.2482, 0.0959, 0.4849], ["C", "2i", 0.2487, 0.4421, 0.9174], ["C", "2i", 0.2775, 0.8851, 0.546], ["C", "2i", 0.277, 0.6437, 0.5513], ["C", "2i", 0.2959, 0.3463, 0.0368], ["C", "2i", 0.3023, 0.1031, 0.1272], ["C", "2i", 0.3066, 0.7577, 0.6148], ["C", "2i", 0.3159, 0.2788, 0.7634], ["C", "2i", 0.3618, 0.1727, 0.8753], ["H", "2i", 0.0132, 0.0516, 0.2363], ["H", "2i", 0.1027, 0.2045, 0.2783], ["H", "2i", 0.0944, 0.4339, 0.911], ["H", "2i", 0.1034, 0.1954, 0.0123], ["H", "2i", 0.1481, 0.7883, 0.2463], ["H", "2i", 0.1618, 0.2747, 0.7546], ["H", "2i", 0.2086, 0.3703, 0.1339], ["H", "2i", 0.2429, 0.2055, 0.4812], ["H", "2i", 0.2785, 0.5469, 0.9328], ["H", "2i", 0.2969, 0.5433, 0.6018], ["H", "2i", 0.3106, 0.004, 0.0872], ["H", "2i", 0.3182, 0.0715, 0.8573], ["H", "2i", 0.345, 0.7491, 0.7173], ["H", "2i", 0.4034, 0.2592, 0.6649], ["H", "2i", 0.444, 0.1309, 0.1484], ["H", "2i", 0.4501, 0.3502, 0.0433], ["H", "2i", 0.5158, 0.1755, 0.8823], ["O", "2i", 0.1077, 0.5473, 0.2559], ["O", "2i", 0.2206, 0.4249, 0.4191], ["O", "2i", 0.3635, 0.4118, 0.7903], ["N", "2i", 0.1803, 0.5358, 0.3615], ["N", "2i", 0.2056, 0.0332, 0.377], ["N", "2i", 0.2543, 0.2032, 0.0138], ["N", "2i", 0.2916, 0.0123, 0.5878], ["Cl", "2i", 0.1819, 0.8121, 0.9789]], "relaxed_in": "r²SCAN+rVV10", "starting_structure": "a measured one from the Crystallography Open Database"}, "ground_state": {"method": "r²SCAN+rVV10", "program": "dft", "energy_above_hull_meV_per_atom": 287, "band_gap_eV": 2.5, "magnetic_order": "none"}, "notes_on_the_results": {"notes": ["At their nearest, the two edges' k-points lie 0.30 Å⁻¹ apart.", "Spin–orbit coupling doesn't change the gap in r²SCAN on this structure, and so is taken not to change HSE06's."]}, "run_times": {"this_property": ["HSE06 single point with band energies (76 atoms, 18 k-points, bands at 9 k-points): 79 s on 32 vCPUs (Intel Xeon).", "r²SCAN single point, 2 runs (76 atoms): 14 s (18 k-points) and 15 s (60 k-points) on 16 vCPUs.", "r²SCAN single point with band energies, 3 runs (76 atoms, 18 k-points): from 31 s (bands at 45 k-points) to 46 s (bands at 95 k-points) on 16 vCPUs (Intel Xeon), summing to 1.9 min.", "r²SCAN+SOC single point with band energies (76 atoms, 18 k-points, with a search for the band edges over many further k-points): 60 s on 16 vCPUs (Intel Xeon).", "Together these used 96 vCPU-minutes.", "Of these, the runs added for a study of the band edges with spin–orbit coupling (methods run: r²SCAN, r²SCAN+SOC) used 54 vCPU-minutes.", "A calculation may also rest on runs that weren't added for it."]}}